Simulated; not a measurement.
{"material": "amorphous SiO₂/largely crystalline HfO₂ with an oxide layer of 75% Mg and 25% Sc", "family": "dipole layers between amorphous silica and largely crystalline hafnia", "design": {"dopant": "Mg", "codopant": "Sc", "share": 25}, "added_cations_1e14_per_cm2": {"Mg": 5.44, "Sc": 1.81}, "method": "Learned potentials made this structure. NEP89 quenched the two films, and PET-MAD relaxed them, and then, with every mass set to 25 u, melted the middle of the stack at 5000 K, held it at 3200 K for 4.5 ps, cooled it to 1400 K in 9 ps and then to 100 K, and relaxed it. r²SCAN at 500 eV (PAW, Γ point, dipole correction) then relaxed it for up to 12 steps, towards 0.12 eV/Å. Atoms tagged 0 stayed where the potentials put them, and those tagged 2 moved as one body. The undoped stacks' and crystalline oxides' values were calculated beforehand in the DFT code, with the same PAW files. A threshold shift is the vacuum step of a blank, which is the same stack with a layer of HfO₂, less this stack's.", "check_against_measurements": "This method missed its check: for six elements, differences between mean shifts were 0.32 V off, where 0.25 was allowed and predicting no change gives 0.44. That supports a large change's direction, and not its size. The other quantities are unchecked. Measured with Sc alone, in other stacks: −0.05 V for a whole film of its oxide, with fixed charge taken out (Adachi et al., ECS Transactions 11(4), 157, 2007).", "limits": "There is no silicon channel, gate metal or fixed charge, and the layer was put at the interface by hand. The potentials have no explicit long-range electrostatics. PET-MAD's energies favour large dipoles more than r²SCAN's do, so it probably exaggerates differences between layers. The slab's free faces can set its gap. The melt's height is fixed by an assumed volume for each oxide, which the added thickness mostly repeats.", "note": "This is one small glass. Its step scatters from glass to glass by 0.6 to 1.2 V, depending on the layer, so only the mean of many is a prediction. A state's shares are as the DFT code divides it among the atoms, and another division would give other shares.", "zero_of_the_shifts": "The blank only adds HfO₂ to HfO₂, which should shift nothing, yet its vacuum step lies 0.26 ± 0.05 V from that of the stack with no layer, for an unknown cause. So the zero of these shifts is unsure by about that much, and those from the blank were mostly more negative than the measured ones.", "threshold_shift_of_all_cells_V": {"mean": -0.385, "standard_error": 0.079, "cells": 128, "mean_from_the_stack_with_no_layer": -0.121}, "r2SCAN": {"vacuum_step_hafnia_less_silica_eV": -1.921, "slab_gap_eV": 3.803, "highest_filled_state_shares": {"Si": 0.04, "O": 0.94, "Hf": 0.0, "Mg": 0.02, "Sc": 0.0}, "lowest_empty_state_shares": {"Si": 0.0, "O": 0.46, "Hf": 0.54, "Mg": 0.0, "Sc": 0.0}, "threshold_shift_V": 0.004, "largest_force_left_eV_per_angstrom": 0.103, "dopants": {"Mg": {"effective_coordination_number": 3.86, "oxygen_bond_angstrom": 1.965, "share_of_its_oxygens_on_Si": 0.85, "share_of_its_oxygens_on_Hf": 0.4}, "Sc": {"effective_coordination_number": 5.14, "oxygen_bond_angstrom": 2.117, "share_of_its_oxygens_on_Si": 0.64, "share_of_its_oxygens_on_Hf": 0.55}}, "Si_O_Si_bridges": 36, "oxygens_on_one_Si": 24, "O_O_bonds": 0}, "structure_from_the_learned_potentials": {"cell_angstrom": [10.5, 10.5, 28.0], "elements": "Si Si O O Si O Si O O O O O Si O O O Si O O O O Si O O Si O O O O O Si O O O O O O Si O O Si O O O Si O O O O O O Si O Si O O O Si O Si Si O Si Si Si Si Si O Si O Si O O O O Hf O Hf O O Hf O O Hf Hf Hf O Hf Hf O Hf O O O O O O O O Hf Hf O O O Hf Hf O Hf O O O O O Hf O O Hf Hf O O O Hf O O O O O Hf O O O Hf Hf O O O O Hf Hf Hf O O O O Mg O Mg Mg Mg Sc O Mg Sc O O O O O O O Mg", "tags": "11101100101010010100111100111001100011101110011100100000011110100000011022212222111112112111122221212221221222112112221111211121112221221121212111111111111111111", "positions_angstrom": [[8.742, 8.2, 11.11], [10.265, 1.634, 13.008], [9.651, 7.692, 9.881], [8.092, 8.083, 7.712], [0.087, 2.451, 9.009], [1.802, 0.626, 15.88], [3.524, 4.917, 7.738], [3.116, 3.634, 6.793], [8.411, 9.769, 10.925], [4.098, 6.416, 5.246], [1.912, 5.431, 12.036], [0.769, 2.7, 5.817], [5.361, 9.26, 15.672], [2.774, 8.664, 6.216], [2.64, 6.227, 7.379], [7.497, 1.545, 9.785], [5.498, 5.743, 5.878], [0.325, 3.027, 13.538], [1.29, 6.825, 5.29], [4.812, 10.078, 5.81], [7.364, 7.234, 10.901], [3.171, 6.355, 12.453], [9.43, 7.758, 12.508], [2.773, 1.072, 10.242], [6.309, 0.128, 6.004], [5.06, 5.32, 7.385], [6.01, 3.948, 15.225], [4.434, 6.35, 11.456], [3.292, 4.574, 9.297], [6.863, 2.955, 7.447], [2.055, 2.389, 6.773], [5.002, 1.875, 8.957], [4.33, 10.485, 15.278], [10.346, 6.828, 7.631], [1.585, 2.335, 8.331], [8.13, 5.674, 8.725], [9.984, 1.002, 9.531], [5.018, 0.152, 12.283], [0.95, 0.877, 12.167], [6.619, 6.899, 5.822], [8.741, 0.848, 10.572], [0.183, 3.436, 10.223], [3.681, 5.592, 13.841], [3.594, 10.123, 8.245], [2.75, 7.057, 5.985], [8.796, 5.219, 11.498], [6.513, 4.524, 10.436], [2.736, 2.939, 12.067], [6.418, 1.572, 5.245], [9.166, 7.465, 5.39], [5.64, 1.432, 13.032], [3.431, 10.082, 6.639], [10.021, 4.987, 5.88], [7.791, 7.989, 6.105], [2.642, 0.963, 6.275], [6.151, 4.342, 5.271], [6.517, 0.387, 7.589], [0.604, 10.311, 15.205], [5.33, 9.215, 12.914], [4.109, 0.598, 9.467], [10.321, 6.228, 15.79], [9.66, 3.036, 7.8], [7.718, 5.491, 10.337], [9.029, 7.041, 8.552], [10.364, 6.546, 6.02], [6.956, 3.012, 5.814], [6.589, 1.735, 8.475], [8.534, 3.008, 5.418], [9.867, 3.431, 6.225], [8.977, 1.566, 12.016], [2.431, 1.369, 11.792], [7.341, 9.453, 5.552], [5.763, 7.361, 22.749], [8.156, 9.11, 20.742], [2.956, 0.36, 22.696], [3.251, 3.603, 17.222], [5.434, 2.111, 20.938], [9.573, 0.357, 21.227], [5.763, 0.361, 22.749], [2.906, 9.112, 20.74], [8.496, 5.895, 13.341], [4.283, 5.402, 16.988], [9.81, 3.798, 19.15], [0.227, 2.131, 18.478], [7.931, 3.595, 16.139], [6.907, 9.11, 22.326], [9.948, 7.339, 19.19], [5.842, 2.156, 18.758], [4.321, 7.361, 21.222], [9.13, 7.072, 15.071], [0.154, 8.963, 18.226], [9.388, 2.106, 16.961], [8.007, 8.913, 17.808], [5.434, 5.61, 20.937], [2.905, 2.112, 20.74], [0.514, 0.357, 22.752], [2.905, 5.614, 20.74], [10.055, 9.78, 16.406], [8.204, 3.862, 22.701], [5.239, 5.831, 15.124], [1.659, 5.608, 22.327], [5.763, 3.862, 22.751], [0.184, 9.109, 20.939], [0.736, 5.813, 14.524], [6.908, 5.61, 22.327], [1.659, 2.108, 22.327], [8.572, 4.33, 14.453], [6.908, 2.11, 22.328], [0.513, 3.859, 22.755], [2.954, 3.86, 22.695], [6.954, 3.781, 18.024], [5.584, 7.372, 19.118], [8.155, 2.112, 20.743], [5.764, 5.529, 18.345], [2.184, 1.91, 18.041], [2.955, 7.361, 22.698], [9.571, 7.358, 21.227], [4.322, 3.862, 21.223], [4.714, 0.374, 19.159], [7.174, 0.709, 18.34], [4.566, 3.847, 19.051], [0.116, 5.532, 18.521], [0.183, 5.609, 20.94], [4.675, 1.994, 17.103], [0.532, 7.084, 16.99], [9.602, 5.069, 16.771], [0.183, 2.109, 20.942], [3.254, 0.262, 17.282], [1.631, 4.477, 17.943], [10.061, 0.316, 19.006], [0.515, 7.358, 22.752], [1.66, 9.107, 22.326], [9.571, 3.858, 21.228], [9.998, 0.658, 14.329], [8.204, 7.361, 22.702], [8.205, 0.359, 22.7], [1.265, 9.081, 14.448], [6.302, 9.259, 18.905], [4.323, 0.362, 21.224], [8.221, 0.322, 16.674], [5.434, 9.111, 20.936], [6.712, 6.202, 16.676], [8.155, 5.613, 20.742], [2.603, 7.816, 12.71], [4.722, 4.675, 10.521], [2.024, 9.405, 18.046], [0.748, 7.599, 13.33], [5.825, 7.535, 12.144], [7.772, 7.763, 16.229], [1.942, 4.093, 13.763], [7.163, 1.729, 15.695], [1.838, 4.161, 10.583], [5.238, 2.098, 14.871], [6.612, 6.403, 13.628], [6.967, 9.459, 15.489], [3.172, 3.283, 15.264], [3.376, 0.333, 12.646], [5.055, 10.447, 10.643], [5.068, 9.331, 17.292], [4.723, 7.88, 15.141], [3.235, 9.216, 13.887]]}, "structure_after_r2SCAN": {"cell_angstrom": [10.5, 10.5, 28.0], "elements": "Si Si O O Si O Si O O O O O Si O O O Si O O O O Si O O Si O O O O O Si O O O O O O Si O O Si O O O Si O O O O O O Si O Si O O O Si O Si Si O Si Si Si Si Si O Si O Si O O O O Hf O Hf O O Hf O O Hf Hf Hf O Hf Hf O Hf O O O O O O O O Hf Hf O O O Hf Hf O Hf O O O O O Hf O O Hf Hf O O O Hf O O O O O Hf O O O Hf Hf O O O O Hf Hf Hf O O O O Mg O Mg Mg Mg Sc O Mg Sc O O O O O O O Mg", "tags": "11101100101010010100111100111001100011101110011100100000011110100000011022212222111112112111122221212221221222112112221111211121112221221121212111111111111111111", "positions_angstrom": [[8.674, 8.178, 11.096], [10.19, 1.608, 12.963], [9.625, 7.677, 9.898], [8.092, 8.083, 7.712], [0.073, 2.412, 8.995], [1.642, 0.576, 15.794], [3.524, 4.917, 7.738], [3.116, 3.634, 6.793], [8.359, 9.744, 10.891], [4.098, 6.416, 5.246], [1.772, 5.429, 11.981], [0.769, 2.7, 5.817], [5.196, 9.244, 15.619], [2.774, 8.664, 6.216], [2.64, 6.227, 7.379], [7.482, 1.545, 9.78], [5.498, 5.743, 5.878], [0.198, 3.003, 13.527], [1.29, 6.825, 5.29], [4.812, 10.078, 5.81], [7.304, 7.2, 10.876], [3.055, 6.328, 12.383], [9.323, 7.739, 12.508], [2.764, 1.098, 10.226], [6.309, 0.128, 6.004], [5.06, 5.32, 7.385], [5.838, 3.931, 15.192], [4.34, 6.287, 11.418], [3.274, 4.558, 9.289], [6.863, 2.955, 7.447], [2.055, 2.389, 6.773], [4.998, 1.878, 8.959], [4.168, 10.46, 15.22], [10.346, 6.828, 7.631], [1.585, 2.335, 8.331], [8.13, 5.674, 8.725], [9.96, 0.952, 9.485], [4.952, 0.122, 12.266], [0.9, 0.879, 12.136], [6.619, 6.899, 5.822], [8.716, 0.813, 10.529], [0.152, 3.358, 10.243], [3.525, 5.564, 13.785], [3.594, 10.123, 8.245], [2.75, 7.057, 5.985], [8.754, 5.205, 11.483], [6.489, 4.486, 10.399], [2.674, 2.941, 12.063], [6.418, 1.572, 5.245], [9.166, 7.465, 5.39], [5.563, 1.405, 13.015], [3.431, 10.082, 6.639], [10.021, 4.987, 5.88], [7.791, 7.989, 6.105], [2.642, 0.963, 6.275], [6.151, 4.342, 5.271], [6.517, 0.387, 7.589], [0.44, 10.246, 15.143], [5.239, 9.178, 12.888], [4.096, 0.605, 9.457], [10.141, 6.209, 15.749], [9.66, 3.036, 7.8], [7.688, 5.468, 10.311], [9.029, 7.041, 8.552], [10.364, 6.546, 6.02], [6.956, 3.012, 5.814], [6.589, 1.735, 8.475], [8.534, 3.008, 5.418], [9.867, 3.431, 6.225], [8.922, 1.539, 11.962], [2.381, 1.373, 11.766], [7.341, 9.453, 5.552], [5.481, 7.351, 22.681], [7.873, 9.1, 20.674], [2.673, 0.35, 22.628], [3.036, 3.576, 17.165], [5.152, 2.101, 20.87], [9.29, 0.347, 21.159], [5.48, 0.351, 22.681], [2.623, 9.101, 20.671], [8.35, 5.88, 13.308], [4.09, 5.366, 16.91], [9.577, 3.79, 19.09], [0.026, 2.13, 18.429], [7.746, 3.584, 16.096], [6.624, 9.1, 22.258], [9.706, 7.319, 19.133], [5.612, 2.137, 18.696], [4.039, 7.35, 21.154], [8.941, 7.043, 15.044], [-0.072, 8.949, 18.179], [9.202, 2.094, 16.912], [7.827, 8.904, 17.785], [5.152, 5.6, 20.869], [2.623, 2.102, 20.672], [0.231, 0.347, 22.684], [2.623, 5.604, 20.672], [9.874, 9.76, 16.349], [7.921, 3.851, 22.633], [5.068, 5.816, 15.065], [1.376, 5.598, 22.259], [5.48, 3.852, 22.683], [-0.099, 9.099, 20.871], [0.56, 5.791, 14.485], [6.626, 5.6, 22.259], [1.376, 2.098, 22.259], [8.391, 4.313, 14.416], [6.625, 2.099, 22.259], [0.231, 3.848, 22.687], [2.671, 3.85, 22.627], [6.727, 3.757, 17.976], [5.373, 7.351, 19.062], [7.872, 2.101, 20.675], [5.545, 5.506, 18.278], [1.97, 1.872, 17.96], [2.672, 7.351, 22.63], [9.288, 7.348, 21.159], [4.04, 3.851, 21.155], [4.475, 0.362, 19.102], [6.938, 0.688, 18.286], [4.326, 3.827, 18.991], [-0.089, 5.517, 18.479], [-0.1, 5.598, 20.872], [4.464, 1.972, 17.037], [0.345, 7.058, 16.957], [9.407, 5.055, 16.727], [-0.1, 2.099, 20.874], [3.052, 0.222, 17.209], [1.411, 4.433, 17.902], [9.824, 0.319, 18.937], [0.232, 7.348, 22.684], [1.377, 9.097, 22.258], [9.288, 3.848, 21.16], [9.879, 0.605, 14.244], [7.922, 7.351, 22.634], [7.922, 0.349, 22.632], [1.118, 9.003, 14.415], [6.085, 9.236, 18.856], [4.04, 0.352, 21.156], [8.034, 0.317, 16.645], [5.151, 9.101, 20.868], [6.532, 6.183, 16.644], [7.872, 5.602, 20.674], [2.507, 7.798, 12.633], [4.696, 4.6, 10.525], [1.793, 9.4, 17.988], [0.655, 7.534, 13.257], [5.717, 7.504, 12.077], [7.6, 7.746, 16.213], [1.797, 4.085, 13.705], [6.967, 1.713, 15.674], [1.792, 4.143, 10.534], [5.071, 2.085, 14.83], [6.459, 6.36, 13.581], [6.8, 9.444, 15.468], [2.985, 3.274, 15.218], [3.308, 0.316, 12.611], [5.019, 10.428, 10.632], [4.878, 9.304, 17.237], [4.564, 7.855, 15.099], [3.094, 9.192, 13.827]]}, "run_times": ["melt and quench of 2 cells with the learned potential PET-MAD, 64 runs (161 atoms): 1,972 to 5,791 s each on 4 vCPUs (AMD EPYC, Intel Xeon).", "r²SCAN relaxation, 128 runs (161 atoms): 85 to 767 s each on 16 vCPUs (AMD EPYC, Intel Xeon).", "HSE06 single point, 4 runs (161 atoms): 411 to 1,130 s each on 16 vCPUs (AMD EPYC, Intel Xeon)."]}